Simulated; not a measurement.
{"material": "amorphous Si₃₅Al₂₆Mg₂₃B₁₆ oxynitride with 47% N", "nominal_atomic_percent": {"Al": 11.49, "B": 7.07, "Mg": 10.16, "N": 26.23, "O": 29.58, "Si": 15.47}, "how_its_cells_were_made": "The learned potential PET-MAD-S 1.6 cooled 6 melts of about 100 atoms (starting temperature 3800 to 4200 K) at 100 to 120 K/ps, with its pressure corrected to DFT's, to 45% of their starting temperature, and then to 300 K in a few ps. VASP, in r²SCAN+rVV10 without spin, then relaxed each glass's atoms and volume at 0 K. Springs kept the hot anions from pairing. So fast a quench leaves more disorder than a real glass has, and the composition may really crystallise or unmix.", "caution": "Some of these results are doubtful; see the notes after them.", "cells": 6, "density": {"method": "The volume that VASP's r²SCAN+rVV10 gave after the learned potential's quench.", "known_error": "It was 4% from the measured density (root mean square) in 45 oxide glasses and dense films.", "g_per_cm3": 2.77}, "thermal_conductivity": {"method": "Calculated by the harmonic theory of Allen and Feldman, in r²SCAN+rVV10 without spin, by our plane-wave PAW DFT code. That relaxed each cell's atoms again at its volume, to 0.003 eV/Å, and found its force constants by perturbation theory, at 500 eV and Γ. They were interpolated to 4×4×4 wavevectors, with the long-ranged forces of the Born charges. A mode's diffusivity sums its couplings to the others by the heat flux, and we gave that sum's delta function a Gaussian's standard deviation of 1.6 to 1.7 meV, which is four spacings of the lower half of the modes. The modes have Bose–Einstein statistics, and the structure is frozen at every temperature. Anharmonicity, the long free paths of sound waves, any electrons' heat and a film's interfaces are left out.", "known_error": "It usually reads low, and it failed its check on films. For about 55 bulk oxide glasses at room temperature, it gave a median 0.8 of the measured value, and 0.65 to 1.1 for eight in ten. About a quarter of those were measured as diffusivities, which we multiplied by our own heat capacities. For 19 oxide and nitride films the median was 0.8 too, but that range was 0.5 to 1.6, and it predicted the changes between one laboratory's films no better than assuming none. In–Zn and In–Ga–Zn oxides read 0.45 to 0.75, and no oxide of Hf or Zr could be checked. Other temperatures are nearly unchecked, and the cold values can be much lower still, as Si₃N₄'s was at 100 K.", "numerical_tests": "In tests on three to fourteen oxide cells each, other k-points, a higher cutoff or HSE06 moved the value at 300 K by under 2%. Twice the atoms moved Al₂O₃'s by 2%, and SiO₂'s by −1 ± 8%. VASP's force constants, with our own sum, agreed within 3% in two cells.", "cautions": ["Some of these results are doubtful; see the notes after them."], "at_300_k_w_per_m_k": 1.15, "its_standard_error_over_the_cells": 0.02, "by_cell_at_300_k_w_per_m_k": {"1": 1.1, "2": 1.22, "3": 1.1, "4": 1.19, "5": 1.09, "6": 1.21}, "thermal_diffusivity_at_300_k_mm2_per_s": 0.529, "by_temperature_w_per_m_k": {"100 K": 0.485, "150 K": 0.739, "200 K": 0.923, "250 K": 1.06, "300 K": 1.15, "400 K": 1.28, "500 K": 1.35, "600 K": 1.4}, "notes_on_the_results": {"cautions": ["In cells 1, 3 and 6, halving or doubling the Gaussian changes the value at 100 K by 10 to 11%."]}}, "minimum_thermal_conductivity": {"method": "Cahill and Pohl's formula, for comparison, with the speeds of sound from Voigt's averages of VASP's r²SCAN+rVV10 elastic constants. For those a learned potential proposed how the ions follow a strain.", "known_error": "For about 75 oxides and nitrides, the value at 300 K was a median 1.0 times the measured one, and 0.7 to 1.6 for eight in ten. Such cells' Young's moduli average about a fifth under the measured ones, so the speeds are probably a tenth low.", "longitudinal_and_transverse_speeds_km_per_s": [8.09, 4.56], "at_300_k_w_per_m_k": 1.4, "at_high_temperature_w_per_m_k": 1.9}, "thermodynamics": {"method": "Our harmonic sums over the same r²SCAN+rVV10 modes of our DFT code, at constant volume.", "known_error": "They weren't checked against measurements. They leave out anharmonicity, expansion, the glass transition and the configurational entropy.", "heat_capacity_j_per_g_k": {"100 K": 0.232, "150 K": 0.403, "200 K": 0.554, "250 K": 0.681, "300 K": 0.785, "400 K": 0.938, "500 K": 1.04, "600 K": 1.1}, "vibrational_entropy_at_300_k_j_per_k_and_mole_of_atoms": 12.5, "zero_point_energy_mev_per_atom": 102.0}, "vibrations": {"method": "Our sums over the same harmonic r²SCAN+rVV10 modes and Allen–Feldman diffusivities of our DFT code, with the cells pooled. A participation ratio is 1 where all atoms share a mode's energy equally.", "known_error": "They weren't checked against measurements. In four cells of various glasses, VASP's wavenumbers agreed within about 5 cm⁻¹ (root mean square). So small a cell describes the lowest band poorly, and overstates a localised mode's participation ratio.", "columns": ["per cent of the modes", "their mean diffusivity in mm²/s", "per cent of the conductivity at 300 K", "their mean participation ratio at Γ", "per cent of the infrared intensity at Γ, by the Born charges of every cell"], "by_wavenumber_per_cm": {"0 to 100": [2.3, 1.375, 9.9, 0.28, 0.3], "100 to 200": [10.5, 0.755, 23.8, 0.41, 1.5], "200 to 300": [13.8, 0.64, 24.6, 0.43, 3.2], "300 to 400": [13.2, 0.547, 18.1, 0.46, 4.9], "400 to 500": [11.4, 0.431, 10.7, 0.46, 7.0], "500 to 600": [10.2, 0.318, 5.9, 0.39, 8.8], "600 to 700": [8.5, 0.243, 3.1, 0.31, 9.6], "700 to 800": [7.4, 0.174, 1.5, 0.23, 11.0], "800 to 900": [6.3, 0.161, 0.9, 0.17, 14.1], "900 to 1000": [6.4, 0.19, 0.9, 0.15, 13.5], "1000 to 1100": [4.4, 0.159, 0.4, 0.11, 8.2], "1100 to 1200": [2.4, 0.124, 0.1, 0.06, 5.8], "1200 to 1300": [1.2, 0.11, 0.0, 0.05, 3.8], "1300 to 1400": [1.2, 0.093, 0.0, 0.03, 4.6], "1400 to 1500": [0.4, 0.053, 0.0, 0.02, 1.5], "1500 to 1600": [0.1, 0.015, 0.0, 0.02, 0.4], "1700 to 1800": [0.2, 0.062, 0.0, 0.02, 1.4], "1800 to 1900": [0.1, 0.043, 0.0, 0.02, 0.4]}}, "dielectric_response": {"method": "Perturbation theory in r²SCAN+rVV10 by our DFT code, on a shifted 2×2×2 mesh, with the ions' part from the harmonic modes at Γ. One soft mode can dominate that part in a cell, so these are medians over every cell.", "known_error": "These weren't themselves checked against measurements. In 356 oxide cells both constants were a median 2% above those of a method in VASP, whose static constant erred by about 25% against measured oxides. That one was 1.6 to 1.8 times too high for five of nine films with much La or Zr, and only 0.4 to 0.6 of the four highest measured constants, those of Nb₂O₅, SrTa₂O₆, LaLuO₃ and a bismuth borate.", "electronic_dielectric_constant": 3.17, "static_dielectric_constant": 8.07, "mean_born_charges_e": {"Al": 2.69, "B": 1.97, "Mg": 2.08, "N": -2.2, "O": -1.88, "Si": 3.1}}, "notes_on_the_results": {"caution": ["In these cells, as last relaxed in r²SCAN+rVV10 by our DFT code, boron has only two neighbours within 2 Å at 5 of 42 sites. The learned potential's fast quench often leaves such atoms, which a real glass needn't have. In r²SCAN+rVV10, cells with them typically have a harmonic mode at 1,800 to 2,100 cm⁻¹, which cells without them lack."]}, "run_times": ["r²SCAN+rVV10 relaxation, perturbation theory with a field and Allen–Feldman sums in our DFT code, 6 runs (97 to 102 atoms): 377 to 443 s each on 16 vCPUs (AMD EPYC)."]}